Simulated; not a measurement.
{"formula": "Ac2MnInO6", "space_group": "C2/m", "property": "Bader charges", "method": {"name": "r²SCAN+U (U = 1.7 eV on Mn), with Bader's analysis of the density", "program": "our DFT code", "known_error": "In our tests on over 100 crystals, our DFT code's and VASP's mean charges of an element differed by 0.01 e in the median, and by about 0.3 e at most, in perchlorates, where our DFT code's match a calculation with all the electrons."}, "notes": ["A Bader charge is not an oxidation state: in a salt it's usually smaller, and in an alloy it also counts how the atoms share the space.", "Our own script averages the atoms' charges, and gives any maximum of the density on a bond between two like atoms of a non-metal or metalloid to those atoms.", "The values leave out spin–orbit coupling.", "The remaining notes are on the crystal's structure and ground state.", "In our tests on oxides, the gap in r²SCAN with a U missed measured ones by 0.5 eV on average, and was about as often too wide as too narrow.", "r²SCAN+U can choose the wrong magnetic order, or give one to a crystal that really has none."], "values": {"mean_charges_e": {"Mn": 1.82, "In": 1.92, "Ac": 2.27, "O": -1.38}, "mean_basin_volumes_Å3": {"Mn": 7.8, "In": 10.9, "Ac": 20.9, "O": 12.9}}, "structure": {"cell": {"a": 10.086, "b": 5.643, "c": 5.76, "beta": 122.67}, "sites": [["Mn", "2a", 0, 0, 0], ["In", "2d", 0, 0.5, 0.5], ["Ac", "4i", 0.2546, 0, 0.765], ["O", "4i", 0.256, 0, 0.3387], ["O", "8j", 0.0476, 0.2398, 0.8142]], "relaxed_in": "r²SCAN+U (U = 1.7 eV on Mn)", "starting_structure": "a calculated one from the Alexandria database"}, "ground_state": {"method": "r²SCAN+U", "program": "our DFT code", "energy_above_hull_meV_per_atom": 37, "magnetic_order": "ferromagnetic"}, "notes_on_the_results": {"notes": ["The remaining notes are on the crystal's structure and ground state.", "The gap depends on the magnetic order: on the k-points of the final runs in r²SCAN+U, an order with opposed spins at +1.4 meV per Mn has a gap about 0.4 eV wider than the given order's."]}, "run_times": {"this_property": ["Our DFT code, r²SCAN+U single point with Bader charges (10 atoms, 384 k-points, spin-polarised): 54 s on 16 vCPUs (Intel Xeon)."]}}